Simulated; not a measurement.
{"formula": "Mg5Pt2", "space_group": "Ibam", "property": "relaxed structure and formation energy", "method": {"name": "r²SCAN", "program": "our DFT code", "known_error": "On alloys and other crystals with few anions or none in our tests, it missed measured formation enthalpies by 0.05 eV per atom and volumes by 1.5% on average. Its competing phases and elements may have used any of our builds. Put on one zero, their energies agreed within 0.13 meV per atom in nine of ten, but about one magnetic run in fifty ended in another state."}, "notes": ["A learned potential took the relaxation's first steps, and DFT finished it. No distortion of lower symmetry was looked for, except any that an order of spins or orbitals brings, so the crystal may be unstable against one.", "The values with spin–orbit coupling rest on a further run, with no atom moved. All the others leave it out. In our tests on six compounds, our DFT code and VASP differed by 0.01 eV per atom on average in the coupling's effect on the formation energy.", "The hull is built from a list of measured and predicted phases of these elements, in the same method. Most of those were relaxed by a learned potential and then loosely by DFT, which in a few left the potential's cell as it was.", "In our tests the cohesive energies of 22 transition metals missed by 0.4 eV per atom on average, and a compound carries its elements' errors in proportion.", "The states at the Fermi level are averaged over about 0.1 eV.", "A label such as Mg1 counts that element's sites, in the structure's order.", "The formation energy is relative to hcp Mg and fcc Pt."], "values": {"formation_energy_eV_per_atom": -0.66, "energy_above_hull_meV_per_atom": 11, "cohesive_energy_eV_per_atom": 3.5, "band_gap_eV": 0.0, "states_at_fermi_level_per_eV_per_atom": 0.38, "unenhanced_sommerfeld_coefficient_mJ_per_K2_per_mol_of_atoms": 0.9, "density_g_per_cm3": 6.69, "volume_Å3_per_atom": 18.15, "magnetic_order": "none", "formation_energy_with_spin_orbit_eV_per_atom": -0.637, "band_gap_with_spin_orbit_eV": 0.0, "states_at_fermi_level_with_spin_orbit_per_eV_per_atom": 0.39, "dimensions_of_bonding": 3, "is_polar": false, "nearest_neighbours_Å": {"Mg–Pt": 2.68}, "neighbours": {"Mg1": "4 Pt at 2.79 Å and 8 Mg (2 at 2.89, 4 at 2.95 and 2 at 3.06 Å) [distorted cuboctahedron]", "Mg2": "4 Pt (2 at 2.70 and 2 at 2.86 Å) and 9 Mg at 2.89 to 3.39 Å", "Mg3": "4 Pt (1 at 2.68, 1 at 2.75 and 2 at 2.99 Å) and 7 Mg (5 at 2.95 to 2.99 and 2 at 3.39 Å)", "Pt": "10 Mg at 2.68 to 2.99 Å"}, "lowest_mixture_of_other_formulas": [{"formula": "Mg3Pt", "space_group": "P6_3cm", "share_of_atoms": 0.571, "formation_energy_eV_per_atom": -0.62, "structure_is_from": "the Materials Project"}, {"formula": "Mg2Pt", "space_group": "I4/mcm", "share_of_atoms": 0.429, "formation_energy_eV_per_atom": -0.739, "structure_is_from": "the Materials Project"}], "energy_above_that_mixture_meV_per_atom": 11}, "structure": {"cell": {"a": 6.728, "b": 13.094, "c": 5.771}, "sites": [["Mg", "4a", 0, 0, 0.25], ["Mg", "8g", 0, 0.2336, 0.25], ["Mg", "8j", 0.1528, 0.4179, 0], ["Pt", "8j", 0.2377, 0.623, 0]], "relaxed_in": "r²SCAN", "before_relaxation": {"source": "a calculated one from the Alexandria database", "space_group": "Ibam", "cell": {"a": 6.843, "b": 13.119, "c": 5.781}, "sites": [["Mg", "4a", 0, 0, 0.25], ["Mg", "8g", 0, 0.2332, 0.25], ["Mg", "8j", 0.1519, 0.4181, 0], ["Pt", "8j", 0.2365, 0.6231, 0]]}}, "notes_on_the_results": {"notes": ["Another structure of this formula, one built by analogy with a form of Mg₅Pd₂, in space group P6_3/mmc, lies 7 meV per atom below the crystal. That structure has a formation energy of −0.667 eV per atom and 18.6 Å³ per atom, and is listed with 28 atoms in its primitive cell. On its own mesh of k-points, that structure's gap is zero in r²SCAN.", "No lower state came from starting with parallel or opposed spins."]}, "run_times": {"relaxation_and_ground_state": ["The learned potential PET-MAD, first guess at the structure, which DFT may not use (14 atoms): 18 s on 4 vCPUs (AMD EPYC).", "Our DFT code, r²SCAN single point, 6 runs (14 atoms): from 13 s (128 k-points, light settings) to 34 s (128 k-points, spin-polarised, light settings) on 4 vCPUs (Intel Xeon), summing to 2.4 min.", "Our DFT code, r²SCAN single point, 4 runs: from 8 s (14 atoms, 360 k-points) to 17 s (28 atoms, 64 k-points, spin-polarised, light settings) on 16 vCPUs (AMD EPYC), summing to 51 s.", "Our DFT code, r²SCAN relaxation, 2 runs (14 atoms): 9 s (147 k-points, 4 steps) and 19 s (360 k-points, 5 steps) on 16 vCPUs (AMD EPYC).", "Our DFT code, r²SCAN single point with band energies (14 atoms, 200 k-points, bands at 169 k-points): 13 s on 16 vCPUs (AMD EPYC).", "Our DFT code, r²SCAN single point with density of states (14 atoms, 75 k-points, 600-point k-mesh for the density of states): 10 s on 16 vCPUs (AMD EPYC).", "Our DFT code, r²SCAN+SOC single point with density of states (14 atoms, 75 k-points, 600-point k-mesh for the density of states): 29 s on 16 vCPUs (AMD EPYC).", "Together these used 46 vCPU-minutes."]}}